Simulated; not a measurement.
{"formula": "Ba3Ga2NbO9", "space_group": "P-3m1", "property": "magnetocrystalline anisotropy and orbital moments", "method": {"name": "r²SCAN with spin–orbit coupling, by second variation with a local stand-in for r²SCAN's exchange–correlation kernel in the spins' response", "program": "dft", "known_error": "On 20 ferromagnetic metals in our tests, given their measured structures and orders, it had the measured easy direction for 15 and the anisotropy constant within a factor of two for 10, but another order can reverse its sign."}, "notes": ["These values belong to the calculated collinear order, which may well not be the real one, and another order would have others.", "The finest k-mesh has 1,944 points, with 114 empty bands and a smearing of 0.1 eV.", "An element's sites are numbered as they come in the structure.", "The remaining notes are on the crystal's structure and ground state.", "r²SCAN can give a metal moments that are too large, or that the real one lacks, and can choose the wrong order."], "caution": "The crystal's structure or ground state is in some doubt; see the notes after the results.", "values": {"anisotropy_constant_MJ_per_m3": null}, "structure": {"cell": {"a": 5.671, "c": 7.026}, "sites": [["Ba", "1a", 0, 0, 0], ["Ba", "2d", "1/3", "2/3", 0.3268], ["Ga", "2d", "1/3", "2/3", 0.8298], ["Nb", "1b", 0, 0, 0.5], ["O", "3e", 0.5, 0, 0], ["O", "6i", 0.1658, 0.8342, 0.6645]], "relaxed_in": "r²SCAN", "starting_structure": "a calculated one from the Alexandria database"}, "ground_state": {"method": "r²SCAN", "program": "dft", "energy_above_hull_meV_per_atom": 68, "magnetic_order": "ferromagnetic", "kind_of_order_is_decided_in_this_method": false}, "notes_on_the_results": {"notes": ["None of the figures below is given as a value, since it is an oxide or a halide that comes out as a metal, which is often false and then spoils the anisotropy.", "Spin–orbit coupling is added to the collinear state by second variation. In r²SCAN the spin moments within atomic spheres are O1 0.28 μB. The net spin moment gives μ₀M = 0.06 T.", "The easy axis comes out as c. Spins at right angles to it, along a, cost 0.0011 meV per magnetic atom more, so K = 0.0028 MJ/m³, to within about 0.0051 from the k-points and their smearing.", "Orbital moments within atomic spheres, in second variation, with the spins along c and then along a, and positive where parallel to the atom's spin: O1 0.008 and 0.004 μB.", "The remaining notes are on the crystal's structure and ground state.", "The magnetic order is undecided, since the lowest states are too close to rank with confidence.", "The ground state's Fermi level lies about 0.3 eV below a gap of about 3.5 eV, with 1 hole between them for every 15 atoms. The crystal's carriers and moments are those of holes in its anions' p bands. A functional without exact exchange spreads such holes too far, and so can a hybrid on the same symmetric structure. A real crystal would probably trap them, on single anions or in bonds between two, and not be a magnetic metal."]}, "run_times": {"this_property": ["r²SCAN single point with force-theorem magnetic anisotropy, 2 runs (15 atoms, 243 k-points, spin-polarised): 20 s and 51 s (1,944-point k-mesh for the non-self-consistent bands) on 16 vCPUs (AMD EPYC).", "pymatgen, Ewald sums of magnetic dipoles: 1 s on 4 vCPUs (AMD EPYC).", "Together these used 19 vCPU-minutes."]}}